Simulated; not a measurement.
{"formula": "Mg3CrN3", "space_group": "P6_3/mmc", "property": "refractive index and optical absorption", "method": {"name": "r²SCAN by independent particles, moved to HSE06's gap, without excitons, local fields, phonons or spin–orbit coupling", "program": "dft", "known_error": "We have no test on magnets, and in our tests on 54 other crystals with direct gaps over 1.2 eV, it missed the refractive index measured below the gap by 3% on average."}, "notes": ["HSE06 can open a false gap in a magnetic chalcogenide, pnictide or intermetallic compound of V, Cr, Fe, Co or Ni that is really a metal, or make a real gap far too wide: in one of our tests three times the measured one.", "The onsets share the error of HSE06's gap. In our tests on 44 magnetic insulators of 3d metals, HSE06 missed the measured gap, mostly an edge of absorption, by 0.7 eV on average, and was usually too wide.", "The remaining notes are on the crystal's structure and ground state.", "r²SCAN can choose the wrong magnetic order, or give one to a crystal that really has none."], "caution": "Some of these results are doubtful; see the notes after them.", "values": {"refractive_index_at_long_wavelengths": 2.84, "electronic_permittivity": 8.26, "refractive_index_at_589_nm": 3.31, "refractive_index_at_589_nm_by_polarisation": {"across c": 2.14, "along c": 5.77}, "birefringence_at_long_wavelengths": 1.022, "birefringence_at_589_nm": 4.264, "abbe_number": null, "onset_of_direct_absorption_at_1_per_μm_eV": 1.64, "onset_above_band_gap_eV": 0.02, "onset_of_direct_absorption_at_10_per_μm_eV": 1.64, "direct_absorption_at_589_nm_per_μm": 7.9, "efficiency_of_an_ideal_solar_cell_0.5_μm_thick_by_direct_absorption_percent": 29.7}, "structure": {"cell": {"a": 6.851, "c": 4.348}, "sites": [["Mg", "6h", 0.8283, 0.6566, 0.25], ["Cr", "2c", "1/3", "2/3", 0.25], ["N", "6h", 0.184, 0.368, 0.25]], "relaxed_in": "r²SCAN", "starting_structure": "a calculated one from the Alexandria database"}, "ground_state": {"method": "r²SCAN", "program": "dft", "energy_above_hull_meV_per_atom": 129, "magnetic_order": "antiferromagnetic"}, "notes_on_the_results": {"notes": ["Every transition is moved up by 1.28 eV, which makes the least direct gap 1.64 eV, as in HSE06. That is also its band gap, to within 0.02 eV.", "The transition across r²SCAN's least direct gap is weak: its Kane energy 2|p|²/m is 0.16 eV, as a mean over polarisations (0.24 across c and 0.00 along c). No transition at that point up to 3.0 eV higher has a mean Kane energy of 1 eV. But absorption is strong just above that gap, so the transition across the least direct gap doesn't describe the edge.", "Some polarisation reaches 1 per μm at 1.64 eV, and at 1.83 eV all of them do, a spread of 0.19 eV. By axis, it is first reached at 1.64 eV across c and 1.83 eV along c.", "Up to 9 eV, the mean ε₂, smoothed by 0.1 eV, has peaks of 4.8 at 1.7 eV, 17 at 2.4 eV, 9.8 at 2.9 eV and 7.8 at 7.3 eV.", "Light of 589 nm lies above the direct gap, so the index there is the real part of a complex one, which we haven't tested and which can change fast with the wavelength. The mean index doesn't rise from 656 nm to 486, where it is 2.96 and 2.35, so it has no Abbe number.", "The mean indices, the absorption, its onsets and the efficiency are from n and k averaged over the three principal polarisations, whose permittivities are the eigenvalues of the complex tensor. The electronic permittivity is the mean of those eigenvalues in the static limit, and so needn't be the mean index squared. At 589 nm the three polarisations have indices of 1.51, 2.66 and 5.77, and coefficients 4πk/λ of 14, 4.7 and 5.2 per μm. The calculated state has less symmetry than the space group, so the principal polarisations aren't those that the space group singles out, and this spectrum is that of one domain. A figure across c is from ε averaged over that plane. The onsets that are given for single polarisations are for linear ones, which needn't be these. Where the polarisations differ much, a real film or powder can be far from their mean, depending on its grains' size and orientation.", "Sunlight (AM1.5G) offers 24.7 mA/cm² above the band gap of 1.63 eV, of which a film 500 nm thick on a mirror, with no reflection at its front, absorbs 24.3. With only the radiative loss of a perfect absorber with that gap, a film's efficiency would be 29.7%. That is as uncertain as the absorption near the edge.", "The shift exceeds the gap that it corrects, so the strength of the absorption near the edge is uncertain. Where that absorption is strong, the index is uncertain too, even at long wavelengths. In a magnet one shift for all transitions is crude, and those within an ion's own shell, which colour many such crystals, are missing. Its magnetic order, with its orbitals, has less symmetry than the given structure, and so adds to any difference between polarisations. Domains, or warmth, would average that part out.", "The order of its spins splits polarisations that the given structure makes alike, so the spread of the onsets is unsure, and the birefringence may owe something to that order.", "The remaining notes are on the crystal's structure and ground state.", "Another structure of this formula, one built by analogy with a form of Ca₃CrN₃, in space group Cmcm, lies 41 meV per atom below the crystal.", "In its magnetic order, a distortion strains the crystal by up to 1.1% and shifts atoms by up to 0.05 Å, which is averaged out in the structure that is given.", "Without a U, the gap in r²SCAN of a compound with moments on an open d shell can be several times too narrow."]}, "run_times": {"this_property": ["HSE06 single point with band energies (28 atoms, 30 k-points, bands at 8 k-points, spin-polarised): 2.7 min on 16 vCPUs (Intel Xeon).", "r²SCAN single point with independent-particle optics (28 atoms, 112 k-points, 56-point k-mesh for the optics, 217 bands, k·p interpolation between the k-points, spin-polarised): 80 s on 16 vCPUs (Intel Xeon).", "r²SCAN single point with independent-particle optics (28 atoms, 112 k-points, 1 k-point for the optics, 52 empty bands, spin-polarised): 47 s on 16 vCPUs (Intel Xeon).", "Together these used 77 vCPU-minutes."]}}